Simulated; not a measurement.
{"formula": "Na2CuInF7", "space_group": "Pnma", "property": "Bader charges", "method": {"name": "r²SCAN+U (U = 3 eV on Cu), with Bader's analysis of the density", "program": "our DFT code", "known_error": "In our tests on over 100 crystals, our DFT code's and VASP's mean charges of an element differed by 0.01 e in the median, and by about 0.3 e at most, in perchlorates, where our DFT code's match a calculation with all the electrons."}, "notes": ["A Bader charge is not an oxidation state: in a salt it's usually smaller, and in an alloy it also counts how the atoms share the space.", "Our own script averages the atoms' charges, and gives any maximum of the density on a bond between two like atoms of a non-metal or metalloid to those atoms.", "The remaining notes are on the crystal's structure and ground state.", "In our tests on five chlorides and bromides, the gap in r²SCAN with a U was up to 1.5 eV too narrow. We have tested no fluoride, whose gap may be several eV too narrow.", "r²SCAN+U can choose the wrong magnetic order, or give one to a crystal that really has none."], "caution": "The crystal's structure or ground state is in some doubt; see the notes after the results.", "structure": {"cell": {"a": 10.279, "b": 7.289, "c": 7.543}, "sites": [["Na", "4a", 0, 0, 0], ["Na", "4c", 0.2381, 0.25, 0.2774], ["Cu", "4b", 0, 0, 0.5], ["In", "4c", 0.2228, 0.25, 0.7509], ["F", "4c", 0.0769, 0.25, 0.5084], ["F", "4c", 0.1403, 0.25, 0.0048], ["F", "4c", 0.3465, 0.25, 0.5366], ["F", "8d", 0.1238, -0.005, 0.7329], ["F", "8d", 0.1369, 0.5521, 0.3419]], "relaxed_in": "r²SCAN+U (U = 3 eV on Cu)", "starting_structure": "a calculated one from the Materials Project"}, "values": {"mean_charges_e": {"Na": 0.91, "Cu": 1.46, "In": 2.21, "F": -0.78}, "mean_basin_volumes_Å3": {"Na": 8.4, "Cu": 9.1, "In": 11.0, "F": 14.9}}, "ground_state": {"method": "r²SCAN+U", "program": "our DFT code", "energy_above_hull_meV_per_atom": 0, "magnetic_order": "antiferromagnetic"}, "notes_on_the_results": {"notes": ["The remaining notes are on the crystal's structure and ground state.", "The crystal's relaxation moved far from the starting structure."]}, "run_times": {"this_property": ["Our DFT code, r²SCAN+U single point with Bader charges (44 atoms, 72 k-points, spin-polarised): 1.8 min on 16 vCPUs (AMD EPYC)."]}}